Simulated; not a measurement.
{"formula": "Ag7Sb", "space_group": "Fm-3m", "property": "Mössbauer parameters", "of": {"nucleus": "121Sb"}, "method": {"name": "r²SCAN", "program": "dft", "known_error": "In our tests its isomer shifts missed 16 measured ones by 0.5 mm/s on average, and its quadrupole couplings missed 83 measured ones of various elements, three of them Sb's, by 10% in the median."}, "notes": ["The parameters are for atoms at rest. Velocities are for the γ ray of 37.13 keV.", "The isomer shift is against InSb, from the density at the nucleus by a straight line that is fitted to the measured shifts of 16 sites. In our tests that line put InSb itself at +0.47 mm/s, and not at zero. How well it ranks similar crystals hasn't been tested.", "The values leave out spin–orbit coupling."], "values": {"sites": {"Sb": {"isomer_shift_mm_per_s": -1.58, "quadrupole_coupling_mm_per_s": 0}}}, "structure": {"cell": {"a": 8.369}, "sites": [["Ag", "4a", 0, 0, 0], ["Ag", "24d", 0, 0.25, 0.25], ["Sb", "4b", 0.5, 0.5, 0.5]], "relaxed_in": "r²SCAN", "starting_structure": "a calculated one from the Alexandria database"}, "ground_state": {"method": "r²SCAN", "program": "dft", "energy_above_hull_meV_per_atom": 51, "magnetic_order": "none"}, "notes_on_the_results": {"notes": ["By Löwdin's projections, Sb's valence shell holds 1.82 s and 3.84 p electrons. These counts move charge from anions to cations, so they compare only between sites with like neighbours, and to about 0.03 electron. In a few test crystals an s electron was worth about −19 mm/s of shift, and a p electron +1."]}, "run_times": {"this_property": ["r²SCAN single point with electric field gradients, 2 runs (8 atoms): 10 s (11×11×11 k-mesh) and 14 s (14×14×14 k-mesh) on 4 vCPUs (AMD EPYC).", "r²SCAN single point (8 atoms, 9×9×9 k-mesh): 11 s on 4 vCPUs (AMD EPYC).", "Together these used 2.3 vCPU-minutes."]}}